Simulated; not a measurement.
{"formula": "CdSiSb2", "space_group": "I-42d", "property": "point defect", "of": {"defect": "O on Sb's site"}, "method": {"name": "HSE06 supercell at one k-point, with the atoms held where r²SCAN+rVV10 left them after a search in PBEsol, and corrected for its size", "program": "VASP 6.6.1, with our DFT code for the band gap and the permittivities, our DFT code for the step to the valence-band top, and pydefect 0.10.1 for the correction", "known_error": "Twenty donors' levels were 0.13 eV from measured ones on average, but the eight deeper than 0.1 eV were 0.3 off and the worst 1.2. Any check of this hybrid's levels against measurement, here or in the notes, used r²SCAN's step from the supercell's highest filled level to the valence-band top. None was repeated with the hybrid's own step, which is used here. That step is calculated in our DFT code, and is taken to be the same in VASP."}, "notes": ["Charges from +1 to −3 were calculated, in a supercell of 48 atoms whose images lie 11.6 Å apart. There, at one mean-value k-point, away from Γ, VASP relaxed 19 defect structures with PBEsol, and then, with r²SCAN+rVV10, the best at each charge that the defect held. A relaxation stops, often at its first step in the second functional, once it is predicted to gain under 4 meV more in the first or 8 meV in the second, and that gain is counted. One that runs out of steps may have up to 50 meV left. The size correction (after Kumagai and Oba) uses a static permittivity of 16.0.", "Only the nearest neighbours are listed, so longer bonds may be left out.", "The remaining notes are on the crystal's structure and ground state.", "Without spin–orbit coupling, a narrow gap in r²SCAN+rVV10 of a compound of Sb, Te, Hg or Tl can be too wide as well as too narrow.", "With spin–orbit coupling a gap in r²SCAN+rVV10 is usually too narrow, so it needn't be nearer the real one than the gap without."], "structure": {"cell": {"a": 6.318, "c": 11.984}, "sites": [["Cd", "4a", 0, 0, 0], ["Si", "4b", 0, 0, 0.5], ["Sb", "8d", 0.2788, 0.25, 0.125]], "relaxed_in": "r²SCAN+rVV10", "starting_structure": "a calculated one from the Alexandria database"}, "values": {"host_band_gap_eV": 0.94, "stable_charges": [1, -1], "transition_levels": [{"charges": "+1/-1", "above_valence_band_eV": 0.44, "below_conduction_band_eV": 0.5}]}, "ground_state": {"method": "r²SCAN+rVV10", "program": "our DFT code", "energy_above_hull_meV_per_atom": 79, "magnetic_order": "none"}, "notes_on_the_results": {"notes": ["VASP then ran HSE06 on five of the defect's structures and on the perfect cell, with the atoms held. Those are the states that were stable in r²SCAN or might become so, and the hybrid hasn't tested any other charge. The valence-band top is the perfect cell's highest level, moved by HSE06's own step from its k-point to the true top, and the gap of 0.9 eV is HSE06's by our DFT code. These values leave out spin–orbit coupling, which narrows the ground state's gap by 0.14 eV. The step from the perfect cell's highest filled level to the valence-band top is 0.42 eV, by two HSE06 runs in our DFT code on r²SCAN+rVV10's structures: the perfect supercell at its one k-point, and the crystal's own cell on a k-mesh. Having only one k-point shifts that level, usually downwards through the exact exchange, and counting the step from it cancels that error.", "As the Fermi level rises through the gap, the defect's charge goes from +1 to −1. (+1/−1) lies 0.44 eV above the valence-band top and 0.50 eV below the conduction-band bottom. It takes more than one electron at once (negative U), and there the charge 0 lies 0.29 eV higher.", "Counting from the valence-band top, the study from r²SCAN+rVV10's energies, in the same gap, has (+1/−1) at 0.28 eV; (−1/−3) at 0.84 eV.", "At a charge of +1, it has 2 Si at 1.70 Å, where Sb had 2 Si at 2.59 Å and 2 Cd at 2.80 Å (of which 2 Cd are now 3.98 to 4.04 Å away), and lies 1.0 Å off the site. At a charge of −1, it has 2 Si at 1.68 Å, where Sb had 2 Si at 2.59 Å and 2 Cd at 2.80 Å (of which 2 Cd are now 3.52 to 3.96 Å away), and lies 1.1 Å off the site, and one Si atom has moved 1.7 Å towards the defect's site."]}, "run_times": {"this_property": ["Our DFT code, r²SCAN single point, 2 runs (8 atoms): 6 s (36 k-points) and 9 s (200 k-points) on 4 vCPUs (AMD EPYC).", "Our DFT code, r²SCAN single point with band energies, 2 runs (8 atoms, 5×5×5 k-mesh): 9 s (bands at 3 k-points) and 19 s (bands at 61 k-points) on 4 vCPUs (AMD EPYC).", "Our DFT code, HSE06 single point with band energies (8 atoms, 75 k-points, bands at 2 k-points): 62 s on 16 vCPUs (AMD EPYC).", "Our DFT code, r²SCAN single point with band energies (8 atoms, 75 k-points, bands at 4 k-points): 15 s on 4 vCPUs (Intel Xeon).", "Our DFT code, r²SCAN DFPT Γ-point phonons, permittivity and Born charges with their ground state (8 atoms, 200 k-points, further k-points of its own for the field's response): 1.9 min on 16 vCPUs (Intel Xeon).", "pydefect, finite-size charge corrections, 24 runs: 2 to 3 s each on 4 vCPUs (AMD EPYC), summing to 61 s.", "Our DFT code, HSE06 single point of the perfect supercell for the step to the valence-band top (48 atoms, 1 k-point): 28 s on 16 vCPUs (Intel Xeon).", "Our DFT code, HSE06 single point with band edges for the step to the valence-band top (8 atoms, 125 k-points): 28 s on 16 vCPUs (Intel Xeon).", "Its runs, timed or not, include those on the perfect crystal, and the semilocal search for the defect's structures."]}}